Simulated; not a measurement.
{"formula": "Ga2Sn", "space_group": "I4/mmm", "property": "orbital make-up of the electronic states", "method": {"name": "r²SCAN, with Löwdin's projections of the states", "program": "our DFT code", "known_error": "In our tests on 61 crystals, our DFT code and VASP agreed within 0.05 eV on a centre and 1 point on a share nine times in ten, but another choice of orbitals often changes a share by 10 to 60% of itself, and typically moves a centre by 0.1 eV, or by 0.3 for an early metal's d and 0.7 for a metal's p."}, "notes": ["Our DFT code projects the states on free atoms' orbitals, made orthogonal by Löwdin's method, and our own script averages over energy, so counts and shares are approximate.", "A shell's centre is the mean energy of the middle 80% of its filled states, over all its element's atoms, and its marks are the means around their 10% and 90% points. Its count includes its share of the bonds, so a formally empty shell has one too.", "Energies are from the Fermi level, and states are counted down to −17 eV. A shell may have gaps between its marks, so its centre is a mean and needn't be a level. Weight in a distant band can pull a mark far out, and the centre too.", "Densities of states are of both spins, and are converged to about 5%, except beside narrow peaks and in dips. Those at the Fermi level are averaged over about 0.1 eV, so beside a steep edge they take in its tail.", "The rest of the states lies in shells that aren't named, such as most elements' outer s, or in no orbital, as between the atoms.", "These states are calculated without spin–orbit coupling, which would split Sn 5p.", "The remaining notes are on the crystal's structure and ground state.", "r²SCAN puts grey tin, the reference for Sn, about 0.1 eV per atom too far below white tin, the metal (against the real difference in Mehl et al., arXiv:2010.07168). So a metal's formation energy can be about 0.1 eV too high for each Sn atom, as our fit to measured intermetallics also finds, with a wide scatter. That changes its energy above the hull only where elemental Sn is a competing phase."], "caution": "The crystal's structure or ground state is in some doubt; see the notes after the results.", "structure": {"cell": {"a": 3.263, "c": 11.927}, "sites": [["Ga", "4e", 0, 0, 0.3201], ["Sn", "2a", 0, 0, 0]], "relaxed_in": "r²SCAN", "starting_structure": "a calculated one from the Alexandria database"}, "values": {"filled_shells": {"Ga 4s": {"electrons_per_atom": 1.3, "centre_eV": -5.12, "lower_mark_eV": -9.6, "upper_mark_eV": -1.2}, "Ga 4p": {"electrons_per_atom": 1.8, "centre_eV": -4.33, "lower_mark_eV": -9.4, "upper_mark_eV": -0.7}, "Sn 5s": {"electrons_per_atom": 1.5, "centre_eV": -6.42, "lower_mark_eV": -10.3, "upper_mark_eV": -1.8}, "Sn 5p": {"electrons_per_atom": 2.2, "centre_eV": -3.59, "lower_mark_eV": -8.6, "upper_mark_eV": -0.6}}, "states_at_the_fermi_level_per_eV_per_atom": 0.39, "mean_states_per_eV_per_atom_in_ranges_from_the_fermi_level": {"−1.5 to 0 eV": 0.41, "−0.3 to 0 eV": 0.37, "0 to 0.3 eV": 0.42, "0 to 1.5 eV": 0.45}, "shares_at_the_fermi_level_percent": {"Ga 4p": 44, "Sn 5p": 30, "Ga 4s": 17, "Sn 5s": 7, "the rest": 3}, "states_at_the_fermi_level_per_eV_per_atom_of_its_element": {"Ga 4s": 0.099, "Ga 4p": 0.26, "Sn 5s": 0.082, "Sn 5p": 0.35}}, "ground_state": {"method": "r²SCAN", "program": "our DFT code", "energy_above_hull_meV_per_atom": 199, "magnetic_order": "none"}, "notes_on_the_results": {"notes": ["Within 1.5 eV of the Fermi level the density of states, per eV and atom and averaged over about 0.1 eV, is highest (0.48) at +0.45 eV. Within 1.5 eV of the Fermi level it is lowest (0.37) at −0.15 eV.", "The remaining notes are on the crystal's structure and ground state.", "The crystal's relaxation moved far from the starting structure."]}, "run_times": {"this_property": ["Our DFT code, r²SCAN single point with density of states (3 atoms, 11×11×11 k-mesh, 21×21×21 k-mesh for the density of states): 22 s on 4 vCPUs (AMD EPYC)."]}}